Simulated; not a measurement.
{"material": "amorphous Hf₄₈Y₂₅La₁₈Al₉ oxide", "nominal_atomic_percent": {"Al": 3.28, "Hf": 17.52, "La": 6.57, "O": 63.5, "Y": 9.12}, "how_its_cells_were_made": "The learned potential PET-MAD-S 1.6 cooled 6 melts of about 100 atoms (starting temperature 4000 to 4500 K) at 95 to 270 K/ps, with its pressure corrected to DFT's, to 45% of their starting temperature, and then to 300 K in a few ps. VASP, in r²SCAN+rVV10 without spin, then relaxed each glass's atoms and volume at 0 K. Springs kept the hot anions from pairing. So fast a quench leaves more disorder than a real glass has, and the composition may really crystallise or unmix.", "cell": "Number 1 of 6. One cell's values scatter about the glass's.", "atoms_in_the_cell": {"Al": 3, "Hf": 17, "La": 6, "O": 61, "Y": 9}, "structure": {"method": "A learned potential's quench, last relaxed in r²SCAN+rVV10 by our DFT code.", "cubic_cell_side_angstrom": 10.874, "positions_angstrom": {"Al": [[0.0, 9.6, 4.77], [10.28, 7.74, 7.76], [5.69, 7.12, 5.27]], "Hf": [[9.38, 8.05, 1.85], [4.05, 1.5, 6.14], [6.82, 3.45, 5.64], [9.53, 10.48, 7.66], [9.33, 4.66, 7.79], [1.03, 3.13, 1.86], [2.13, 6.7, 8.32], [9.21, 4.43, 3.41], [6.25, 1.25, 3.0], [5.27, 3.97, 8.9], [3.61, 4.78, 6.11], [2.57, 10.83, 3.51], [9.02, 7.02, 5.08], [2.01, 10.14, 8.63], [4.26, 4.26, 3.18], [2.31, 8.05, 0.76], [3.9, 5.53, 0.45]], "La": [[7.4, 5.68, 0.65], [0.5, 2.26, 5.72], [5.21, 8.47, 2.28], [4.43, 1.34, 0.2], [5.62, 8.21, 9.08], [1.95, 2.88, 8.93]], "O": [[0.06, 3.58, 7.6], [9.01, 4.58, 9.69], [9.22, 6.97, 0.19], [10.5, 1.71, 1.19], [3.05, 6.79, 2.22], [0.53, 7.55, 1.57], [7.69, 2.64, 3.92], [9.57, 8.95, 8.81], [2.7, 3.01, 6.63], [4.77, 3.14, 4.9], [3.48, 10.62, 7.17], [0.16, 6.25, 8.57], [1.79, 9.19, 4.68], [2.54, 4.57, 4.31], [2.84, 4.21, 1.7], [8.74, 0.77, 9.31], [5.33, 5.46, 1.87], [5.92, 10.52, 9.71], [2.39, 0.75, 10.03], [9.56, 9.99, 1.35], [3.28, 5.01, 8.2], [5.05, 2.63, 2.2], [7.74, 1.34, 1.46], [4.72, 8.47, 4.54], [6.63, 2.86, 9.88], [2.26, 1.44, 2.07], [0.59, 0.49, 7.92], [8.03, 3.17, 7.24], [2.52, 6.52, 6.25], [7.59, 10.27, 7.22], [7.98, 5.0, 5.08], [5.38, 7.74, 6.88], [2.33, 1.12, 5.08], [1.15, 8.47, 7.62], [5.57, 4.51, 6.97], [7.28, 8.34, 1.19], [4.6, 2.1, 8.2], [6.16, 1.38, 6.1], [0.69, 3.58, 10.77], [3.87, 3.67, 10.34], [4.64, 0.3, 4.22], [2.16, 6.3, 10.4], [9.98, 8.65, 6.18], [5.63, 10.75, 1.61], [10.06, 0.23, 5.5], [7.21, 7.84, 4.82], [8.97, 6.56, 7.14], [8.6, 6.37, 2.9], [10.46, 5.56, 4.79], [5.57, 5.73, 9.91], [8.62, 4.0, 1.54], [4.32, 7.71, 0.21], [3.37, 8.31, 8.59], [7.51, 10.66, 3.74], [10.13, 8.27, 3.79], [0.48, 10.71, 3.24], [4.98, 5.67, 4.66], [10.56, 2.81, 3.58], [0.19, 4.97, 2.24], [1.32, 9.23, 10.32], [2.88, 9.69, 1.8]], "Y": [[9.36, 0.89, 3.07], [8.88, 2.58, 10.76], [6.47, 9.97, 5.42], [6.75, 1.18, 8.27], [1.3, 6.37, 3.59], [3.25, 8.61, 6.17], [0.8, 10.82, 0.92], [0.0, 5.69, 10.87], [7.61, 10.37, 0.32]]}}, "density": {"method": "The volume that VASP's r²SCAN+rVV10 gave after the learned potential's quench.", "known_error": "It was 4% from the measured density (root mean square) in 45 oxide glasses and dense films.", "g_per_cm3": 7.39}, "thermal_conductivity": {"method": "Calculated by the harmonic theory of Allen and Feldman, in r²SCAN+rVV10 without spin, by our plane-wave PAW DFT code. That relaxed the cell's atoms again at its volume, to 0.003 eV/Å, and found its force constants by perturbation theory, at 500 eV and Γ. They were interpolated to 4×4×4 wavevectors, with the long-ranged forces of the Born charges. A mode's diffusivity sums its couplings to the others by the heat flux, and we gave that sum's delta function a Gaussian's standard deviation of 1.1 meV, which is four spacings of the lower half of the modes. The modes have Bose–Einstein statistics, and the structure is frozen at every temperature. Anharmonicity, the long free paths of sound waves, any electrons' heat and a film's interfaces are left out.", "known_error": "It usually reads low, and it failed its check on films. For about 55 bulk oxide glasses at room temperature, it gave a median 0.8 of the measured value, and 0.65 to 1.1 for eight in ten. About a quarter of those were measured as diffusivities, which we multiplied by our own heat capacities. For 19 oxide and nitride films the median was 0.8 too, but that range was 0.5 to 1.6, and it predicted the changes between one laboratory's films no better than assuming none. In–Zn and In–Ga–Zn oxides read 0.45 to 0.75, and no oxide of Hf or Zr could be checked. Other temperatures are nearly unchecked, and the cold values can be much lower still, as Si₃N₄'s was at 100 K.", "at_300_k_w_per_m_k": 0.792, "along_x_y_and_z_at_300_k_w_per_m_k": [0.744, 0.809, 0.822], "by_temperature_w_per_m_k": {"100 K": 0.401, "150 K": 0.551, "200 K": 0.661, "250 K": 0.738, "300 K": 0.792, "400 K": 0.857, "500 K": 0.892, "600 K": 0.913}}, "dielectric_response": {"method": "Perturbation theory in r²SCAN+rVV10 by our DFT code, on a shifted 2×2×2 mesh, with the ions' part from the harmonic modes at Γ. One soft mode can dominate that part in a cell.", "known_error": "These weren't themselves checked against measurements. In 356 oxide cells both constants were a median 2% above those of a method in VASP, whose static constant erred by about 25% against measured oxides. That one was 1.6 to 1.8 times too high for five of nine films with much La or Zr, and only 0.4 to 0.6 of the four highest measured constants, those of Nb₂O₅, SrTa₂O₆, LaLuO₃ and a bismuth borate.", "electronic_dielectric_constant": 4.12, "static_dielectric_constant": 20.4, "mean_born_charges_e": {"Al": 2.87, "Hf": 4.82, "La": 4.21, "O": -2.46, "Y": 3.79}}, "notes_on_the_results": {"remarks": ["1 of the 6 melts showed Bragg peaks at first, and ended amorphous only when cooled again, faster."]}, "run_times": ["r²SCAN+rVV10 relaxation, perturbation theory with a field and Allen–Feldman sums in our DFT code (96 atoms): 773 s on 16 vCPUs (AMD EPYC)."]}